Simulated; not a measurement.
{"formula": "InGa2Bi2", "space_group": "P4/mbm", "property": "plasma frequency and Fermi velocity", "method": {"name": "r²SCAN+rVV10", "program": "The DFT code and BoltzTraP2 26.3.1", "known_error": "In our tests on 28 metals, its plasma frequencies missed the measured ones by 13% in the median and were mostly too high, most of all in the magnets Fe and FeSn, at 1.7 and 2.6 times the measured."}, "notes": ["BoltzTraP2 interpolated the bands from 1375 irreducible k-points. The sums over the Fermi surface are at 300 K, without spin–orbit coupling. The plasma frequency is Drude's, unscreened. All electrons are taken to have one mean free path λ, which isn't calculated. Correlations that make electrons heavier are left out."], "structure": {"cell": {"a": 8.178, "c": 3.819}, "sites": [["In", "2a", 0, 0, 0], ["Ga", "4g", 0.1303, 0.6303, 0], ["Bi", "4h", 0.3398, 0.8398, 0.5]], "relaxed_in": "r²SCAN+rVV10", "starting_structure": "a calculated one from the Alexandria database"}, "values": {"plasma_frequency_eV": 6.05, "rms_fermi_velocity_1e5_m_per_s": 9.85, "resistivity_times_mean_free_path_1e-16_ohm_m2": 14.2, "lowest_plasma_frequency_eV": 5.03, "highest_plasma_frequency_eV": 7.7, "resistivity_times_mean_free_path_along_best_axis_1e-16_ohm_m2": 9.57, "resistivity_times_mean_free_path_along_worst_axis_1e-16_ohm_m2": 18.7}, "ground_state": {"method": "r²SCAN+rVV10", "program": "dft", "energy_above_hull_meV_per_atom": 174, "magnetic_order": "none"}, "notes_on_the_results": {"notes": ["The plasma frequency is 5.03 eV in the ab plane and 7.70 along c, with a root mean square of 6.05. On their own k-mesh, these sums have 0.37 states per eV and atom at the Fermi level.", "The resistivity times λ is 18.7 × 10⁻¹⁶ Ω m² in the ab plane and 9.57 along c, with a harmonic mean of 14.2."]}, "run_times": {"this_property": ["r²SCAN+rVV10 single point with band energies, 9 runs (10 atoms, 180 k-points): from 5 s (bands at 42 k-points) to 38 s (bands at 1,375 k-points) on 16 vCPUs, summing to 2.6 min.", "BoltzTraP2, band interpolation and Boltzmann transport, 5 runs (10 atoms): from 9 s (9 bands, 42 irreducible k-points) to 26 s (10 bands, 1,375 irreducible k-points) on 4 vCPUs (Intel Xeon), summing to 78 s.", "Together these used 46 vCPU-minutes."]}}